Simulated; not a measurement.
{"formula": "Nb2Ir2InBi", "space_group": "I-42d", "property": "band gap under pressure", "method": {"name": "r²SCAN, from cells of slightly less and more volume with the shape and atoms relaxed, at 0 K", "program": "dft", "known_error": "In our tests of r²SCAN on nine mostly stiff crystals without moments, the gap's dE/d ln V was on average 1.0 eV from the measured one and its dE/dP 7 meV per GPa, though a soft crystal's error per GPa can be many times that."}, "notes": ["The slopes leave out spin–orbit coupling, which can change them.", "The remaining notes are on the crystal's structure and ground state.", "In an intermetallic compound, boride, carbide or silicide of a transition metal, the gap in r²SCAN can be too wide as well as too narrow."], "caution": "Some of these results are doubtful; see the notes after them.", "structure": {"cell": {"a": 6.257, "c": 12.548}, "sites": [["Nb", "8c", 0, 0, 0.2448], ["Ir", "8d", 0.2481, 0.25, 0.125], ["In", "4a", 0, 0, 0], ["Bi", "4b", 0, 0, 0.5]], "relaxed_in": "r²SCAN", "starting_structure": "a calculated one from the Open Quantum Materials Database"}, "values": {"gap_slope_with_pressure_meV_per_GPa": 0.1, "gap_slope_with_log_volume_eV": -0.02, "least_direct_gap_slope_with_log_volume_eV": -0.02, "hydrostatic_bulk_modulus_GPa": 172}, "ground_state": {"method": "r²SCAN", "program": "dft", "energy_above_hull_meV_per_atom": 21, "band_gap_eV": 0.62, "band_gap_with_spin_orbit_eV": 0.62, "magnetic_order": "none"}, "notes_on_the_results": {"notes": ["With 2% less and more volume (steps of 0.02 in ln V), and the shape and atoms relaxed, the pressure changes by +3.61 and −3.28 GPa, which is a bulk modulus of 172 GPa. Each 1% of volume changes a by 0.33% and c by 0.34%.", "The r²SCAN gap changes by 0 meV when squeezed and by −1 meV when stretched, so dE/d ln V is −0.02 eV and dE/dP is 0.1 meV per GPa.", "The gap stays direct, so the least direct gap has nearly the same slope.", "A slope of under 1 eV in the volume is within the method's error, so even its sign is unsure."]}, "run_times": {"this_property": ["r²SCAN relaxation in a fixed cell, 5 runs (12 atoms, 147 k-points): from 9 s (1 step) to 13 s (4 steps) on 16 vCPUs (AMD EPYC), summing to 58 s.", "r²SCAN single point with band energies, 3 runs (12 atoms, 5×5×5 k-mesh, bands at 31 k-points): 18 s each on 4 vCPUs (AMD EPYC), summing to 54 s.", "Together these used 19 vCPU-minutes."]}}